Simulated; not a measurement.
{"series": "On bare bixbyite In₂O₃(111), one In atom takes one dmae after another", "what_changes": "their number", "about": "These values are gathered from the members' own records, and the series may have further members that aren't given here. A pair of members is compared in the methods that have both. The methods disagree on it if two put it in opposite orders, each by more than any stated margin, and it's otherwise too close to tell if one is within that margin. Signs are counted likewise. A percentage is null where the mean size is within the margin. Agreement between methods doesn't show that they're right.", "quantities": [{"quantity": "the energy to take up the last ligand from its acid, in eV", "methods_and_checks": ["A model of a step in thermal atomic layer etching. Materials and reagents are varied systematically, so this pair needn't be a known or workable etch. Each value is the energy of its equation's right side less the left, so a large positive one is a very unfavourable step. What isn't in square brackets is a gas. Each gas is the one written molecule, though some would condense or form dimers, as those of Al and Ga do strongly. Plane-wave PAW DFT, with no zero-point terms. Learned potentials proposed the structures, r²SCAN+rVV10 converged them, and any other method is a single point on those. RPBE has no dispersion term, so can put a state that dispersion binds, as it does a large adsorbed molecule, far too high. This sort missed our check against whether acetylacetone etches oxide powders continuously, a little or not at all, which tests only an order. Over 9 cases, the energy of an atom's whole removal from one flat face in r²SCAN+rVV10 put 7 of 20 like pairs (35%) in the measured order, where the mark was 75% and chance gives 50%. So these energies alone don't tell which oxides an acid etches. No other acid was tested. Split afterwards, 4 of 6 pairs of one valence were right, but only 3 of the other 14. The likely reason is that these energies lack the entropy of the gas that is used up, and so favour a metal that takes more ligands. With two or more ligands on the atom, one search alone can miss a far lower form. "], "members": [{"member": "1", "note": "[surface] + Hdmae → [In with 1 dmae, 1 H]. dmae is 2-dimethylaminoethoxide.", "r²SCAN+rVV10": -2.48, "HSE06-D3(BJ)": -2.34, "rev-vdW-DF2": -2.05, "RPBE": -0.73, "ωB97M-V": -2.56}, {"member": "2", "note": "[In with 1 dmae, 1 H] + Hdmae → [In with 2 dmae, 2 H]. With 2 dmae, 1 of the surface's own O has changed site. That state's energy includes this, on which the methods can differ much. dmae is 2-dimethylaminoethoxide. By a learned potential, the surface with 2 dmae on its In atom and 2 H on its O atoms is metastable by about 1.2 eV. Its own record lists a doubt.", "r²SCAN+rVV10": -1.51, "HSE06-D3(BJ)": -1.39, "rev-vdW-DF2": -1.03, "RPBE": 0.57}, {"member": "3", "note": "[In with 2 dmae, 2 H] + Hdmae → [In with 3 dmae, 3 H]. With 2 dmae, 1 of the surface's own O has changed site. That state's energy includes this, on which the methods can differ much. dmae is 2-dimethylaminoethoxide. By a learned potential, the surface with 2 dmae on its In atom and 2 H on its O atoms is metastable by about 1.2 eV. Its own record lists a doubt.", "r²SCAN+rVV10": -0.43, "HSE06-D3(BJ)": -0.35, "rev-vdW-DF2": -0.31, "RPBE": 1.08}], "agreement": {"margin": 0.03, "all methods but RPBE": {"on_each_member's_sign": {"agree": 3, "disagree": 0}, "on_each_pair's_order": {"agree": 3, "disagree": 0}}, "all methods": {"on_each_member's_sign": {"agree": 1, "disagree": 2}, "on_each_pair's_order": {"agree": 3, "disagree": 0}}, "HSE06-D3(BJ) against r²SCAN+rVV10": {"on_each_member's_sign": {"agree": 3, "disagree": 0}, "on_each_pair's_order": {"agree": 3, "disagree": 0}, "mean_difference": 0.113, "mean_absolute_difference_as_percent_of_the_mean_size": 7.7, "mean_absolute_difference_in_changes_between_members_as_percent_of_their_mean_size": 2.9}, "rev-vdW-DF2 against r²SCAN+rVV10": {"on_each_member's_sign": {"agree": 3, "disagree": 0}, "on_each_pair's_order": {"agree": 3, "disagree": 0}, "mean_difference": 0.343, "mean_absolute_difference_as_percent_of_the_mean_size": 23.3, "mean_absolute_difference_in_changes_between_members_as_percent_of_their_mean_size": 17.6}, "RPBE against r²SCAN+rVV10": {"on_each_member's_sign": {"agree": 1, "disagree": 2}, "on_each_pair's_order": {"agree": 3, "disagree": 0}, "mean_difference": 1.78, "mean_absolute_difference_as_percent_of_the_mean_size": 120.8, "mean_absolute_difference_in_changes_between_members_as_percent_of_their_mean_size": 27.8}}}]}